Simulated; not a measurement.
{"formula": "TlLuS2", "space_group": "R-3m", "property": "Seebeck coefficient against doping and temperature", "of": {"carriers": "holes"}, "method": {"name": "Boltzmann equation at a constant relaxation time, on HSE06's bands with spin–orbit coupling, as our own script fitted them to its levels and r²SCAN's", "program": "The DFT code and BoltzTraP2 26.3.1", "known_error": "In our only tests with gaps over 1 eV in r²SCAN, on three oxides and TiCoSb, whose gaps reach 2.2 eV, it fell short of all 14 measured coefficients, typically by a third."}, "notes": ["BoltzTraP2 interpolated the bands from 232 k-points that symmetry leaves distinct, and misses further points near the edges by about 1 meV.", "Each mass is that of one parabolic band with as many holes and the same conductivity or Seebeck coefficient.", "The values without an axis are for grains of all orientations side by side.", "While one sign of carrier conducts, the coefficient depends on how the relaxation time changes with energy, and not on its length. The second set of values has scattering in proportion to the density of states, which in doped crystals missed measurements by more, nearly always falling short, and sometimes had the wrong sign.", "The highest power factor is sought among the dopings of 10¹⁷ to 10²¹ per cm³ that give the coefficient the carriers' own sign, and leave the Fermi level within 0.5 eV of the gap.", "Doping only moves the Fermi level in the static crystal's bands, which is crude at 10²¹ per cm³. Phonon drag and polarons are left out, and whether the crystal can be so doped or so heated isn't calculated.", "The remaining notes are on the crystal's structure and ground state.", "The gap in r²SCAN is typically 20 to 30% too narrow, by our tests.", "With spin–orbit coupling a gap in r²SCAN is usually too narrow, so it needn't be nearer the real one than the gap without."], "caution": "Some of these results are doubtful; see the notes after them.", "values": {"net_doping_per_cm3": [1e+18, 1e+19, 1e+20, 1e+21], "seebeck_coefficient_microvolt_per_K": {"300 K": [376, 190, 56, null], "600 K": [468, 273, 108, null], "900 K": [523, 327, 149, null]}, "seebeck_coefficient_with_scattering_by_density_of_states_microvolt_per_K": {"300 K": [323, 145, 29, null], "600 K": [414, 222, 65, null], "900 K": [466, 271, 97, null]}, "seebeck_coefficient_by_axis_microvolt_per_K": {"a": {"300 K": [380, 194, 60, null], "600 K": [474, 280, 114, null], "900 K": [532, 336, 159, null]}, "c": {"300 K": [375, 188, 54, null], "600 K": [464, 270, 103, null], "900 K": [518, 322, 143, null]}}, "conductivity_over_relaxation_time_1e18_per_ohm_m_s": {"300 K": [0.083, 0.82, 7.3, null], "600 K": [0.078, 0.77, 7.0, null], "900 K": [0.073, 0.72, 6.7, null]}, "conductivity_over_relaxation_time_by_axis_1e18_per_ohm_m_s": {"a": {"300 K": [0.043, 0.43, 4.1, null], "600 K": [0.042, 0.42, 4.0, null], "900 K": [0.041, 0.4, 3.9, null]}, "c": {"300 K": [0.16, 1.6, 14, null], "600 K": [0.15, 1.5, 13, null], "900 K": [0.14, 1.4, 12, null]}}, "undoped_seebeck_coefficient_microvolt_per_K": {"900 K": 284}, "undoped_seebeck_coefficient_with_scattering_by_density_of_states_microvolt_per_K": {"900 K": 821}, "undoped_seebeck_coefficient_by_axis_microvolt_per_K": {"a": {"900 K": 16}, "c": {"900 K": 508}}, "undoped_conductivity_over_relaxation_time_1e18_per_ohm_m_s": {"900 K": 0.00038}, "undoped_conductivity_over_relaxation_time_by_axis_1e18_per_ohm_m_s": {"a": {"900 K": 0.00026}, "c": {"900 K": 0.00061}}, "undoped_carriers_of_each_sign_per_cm3": {"900 K": 3500000000000000.0}, "fermi_level_below_the_valence_band_top_eV": {"300 K": [-0.05, 0.02, 0.18, null], "600 K": [-0.15, -0.03, 0.16, null], "900 K": [-0.28, -0.1, 0.14, null]}, "conductivity_mass_in_electron_masses": {"300 K": [0.34, 0.35, 0.39, null], "600 K": [0.36, 0.37, 0.4, null], "900 K": [0.39, 0.39, 0.42, null]}, "seebeck_mass_in_electron_masses": {"300 K": [0.4, 0.41, 0.41, null], "600 K": [0.41, 0.41, 0.42, null], "900 K": [0.42, 0.42, 0.44, null]}, "highest_power_factor_over_relaxation_time_1e10_W_per_m_K2_s": {"300 K": 3.2, "600 K": 8.3, "900 K": 15}, "doping_at_that_power_factor_per_cm3": {"300 K": 2e+19, "600 K": 6e+19, "900 K": 1e+20}, "seebeck_coefficient_at_that_power_factor_microvolt_per_K": {"300 K": 138, "600 K": 140, "900 K": 132}, "gap_of_these_bands_eV": 1.6}, "structure": {"cell": {"a": 3.924, "c": 22.548}, "sites": [["Tl", "3a", 0, 0, 0], ["Lu", "3b", 0, 0, 0.5], ["S", "6c", 0, 0, 0.2314]], "relaxed_in": "r²SCAN", "starting_structure": "a calculated one from the Materials Project"}, "ground_state": {"method": "r²SCAN", "program": "dft", "energy_above_hull_meV_per_atom": 0, "magnetic_order": "none"}, "notes_on_the_results": {"notes": ["The bands are r²SCAN's, corrected by a fit to HSE06's own levels at 58 k-points. Near the edges the fit misses a point that is left out of it by about 3 meV, on average.", "The bands have a gap of 1.60 eV, against a gap of 1.28 eV in r²SCAN with spin–orbit coupling.", "Within 0.3 eV of their top, the valence bands have maxima at the zone-boundary point k = (0, 0, 1.5) (one valley). Here k is in the reciprocal axes of the conventional cell. Valleys with a barrier of under 15 meV between them count as one.", "The undoped values hang on the gap, and the coefficient above all on the assumption that electrons and holes have the same relaxation time. At 900 K they hold only for a perfect crystal, since a real one's defects can outnumber so few carriers. At 900 K the coefficient can be tens of μV/K off, since the sums count no state over 18 kT from the Fermi level. At 300 and 600 K the gap is too wide for the sums to give them.", "A null Seebeck coefficient at one doping is where the Fermi level would lie over 0.5 eV beyond the gap, which wasn't calculated."]}, "run_times": {"this_property": ["r²SCAN+SOC single point with band energies, 5 runs (4 atoms, 100 k-points): from 6 s (bands at 12 k-points) to 14 s (bands at 62 k-points) on 4 vCPUs (AMD EPYC), summing to 48 s.", "r²SCAN+SOC single point with band energies (4 atoms, 100 k-points, bands at 125 k-points): 7 s on 16 vCPUs (AMD EPYC).", "Gaussian-process model of a hybrid's correction to the bands, 3 runs: 1 s each on 4 vCPUs (AMD EPYC), summing to 3 s.", "HSE06+SOC single point with band energies, 2 runs (4 atoms, 81 k-points, light settings): 46 s (bands at 20 k-points) and 81 s (bands at 26 k-points) on 16 vCPUs (AMD EPYC).", "BoltzTraP2, band interpolation and Boltzmann transport (4 atoms, 4 bands, 232 irreducible k-points): 12 s on 4 vCPUs (AMD EPYC).", "BoltzTraP2, band interpolation and search for valleys (4 atoms, 4 bands, 232 irreducible k-points): 10 s on 4 vCPUs (AMD EPYC).", "Together these used 41 vCPU-minutes."]}}